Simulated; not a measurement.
{"formula": "V6Cr2Ga", "space_group": "C2/m", "property": "Bader charges", "method": {"name": "r²SCAN, with Bader's analysis of the density", "program": "our DFT code", "known_error": "In our tests on over 100 crystals, our DFT code's and VASP's mean charges of an element differed by 0.01 e in the median, and by about 0.3 e at most, in perchlorates, where our DFT code's match a calculation with all the electrons."}, "notes": ["Sites are numbered by element in the order of the structure's list, and are given only where an element's atoms differ by 0.05 e or more.", "A Bader charge is not an oxidation state: in a salt it's usually smaller, and in an alloy it also counts how the atoms share the space.", "Our own script averages the atoms' charges, and gives any maximum of the density on a bond between two like atoms of a non-metal or metalloid to those atoms.", "Electrons between the atoms, as in an electride, count as an atom's unless the density has a maximum there.", "The remaining notes are on the crystal's structure and ground state.", "r²SCAN puts the magnetic metals Cr, Fe and Co too low in energy beside many of their compounds, so one that has been made can seem unstable, most of all where that element is among its competing phases.", "r²SCAN can give a metal moments that are too large, or that the real one lacks, and can choose the wrong order."], "values": {"mean_charges_e": {"V": 0.28, "Cr": -0.36, "Ga": -0.96}, "charges_of_unlike_sites_e": {"V1": 0.24, "V2": 0.33, "V3": 0.27}, "mean_basin_volumes_Å3": {"V": 12.4, "Cr": 14.2, "Ga": 17.0}}, "structure": {"cell": {"a": 12.258, "b": 4.199, "c": 4.996, "beta": 111.1}, "sites": [["V", "4i", 0.2255, 0, 0.106], ["V", "4i", 0.3361, 0, 0.6711], ["V", "4i", 0.4399, 0, 0.2329], ["Cr", "4i", 0.1142, 0, 0.5632], ["Ga", "2a", 0, 0, 0]], "relaxed_in": "r²SCAN", "starting_structure": "a calculated one from the Alexandria database"}, "ground_state": {"method": "r²SCAN", "program": "our DFT code", "energy_above_hull_meV_per_atom": 96, "magnetic_order": "antiferromagnetic"}, "run_times": {"this_property": ["Our DFT code, r²SCAN single point with Bader charges (18 atoms, 400 k-points, spin-polarised): 1.8 min on 16 vCPUs (AMD EPYC)."]}}